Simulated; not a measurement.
{"formula": "Cu2GeTe1.467Se1.533", "space_group": "Imm2", "property": "random alloy", "of": {"alloy": "Cu2Ge(Te1-xSex)3", "x": 0.511}, "method": {"name": "r²SCAN+rVV10 on a special quasirandom cell of 90 atoms, at 0 K and without the entropy of mixing", "program": "The DFT code, and icet 4.0 for the arrangement", "known_error": "We have no test on such alloys, and in our tests on eight alloys of two metals, the mixing energy missed the measured or fitted one by 17 meV per atom on average, and by 48 in Cu–Au."}, "notes": ["Neither end member was found to have moments, and the cell was calculated without spin.", "The distances are means over each shared site's 4 nearest atoms.", "Te is spread evenly over 2 kinds of site, though real atoms may prefer one."], "values": {"mixing_energy_meV_per_atom": 15.2, "interaction_parameter_eV_per_shared_site": 0.122, "formation_energy_eV_per_atom": -0.176, "density_g_per_cm3": 5.93, "volume_Å3_per_atom": 23.7, "volume_above_vegards_law_percent": 0.1, "mean_nearest_neighbour_distances_Å": {"Cu–Te": 2.54, "Cu–Se": 2.4, "Ge–Te": 2.63, "Ge–Se": 2.46}}, "structure": {"cell": {"a": 4.129, "b": 12.118, "c": 5.684}, "sites": [["Cu", "4d", 0, 0.3328, 0], ["Ge", "2a", 0, 0, 0.0246], [{"Te": 0.489, "Se": 0.511}, "2b", 0, 0.5, 0.2496], [{"Te": 0.489, "Se": 0.511}, "4d", 0, 0.1715, 0.2658]], "relaxed_in": "r²SCAN+rVV10", "starting_structure": "one between the relaxed Cu2GeTe3 and Cu2GeSe3, both begun in the structure of Cu2GeTe3, which is a calculated one from the Materials Project"}, "ground_state": {"method": "r²SCAN+rVV10", "program": "dft", "energy_above_hull_meV_per_atom": 29}, "notes_on_the_results": {"notes": ["Among measured and predicted phases the hull is of Cu5Ge2Se7 (C2), Cu3GeTe4 (I-42m) and GeTe (R-3m), and lies 14 meV per atom below the end members in this structure, from which the mixing energy is taken.", "The mixing energy takes the end members on the cell's own k-points, and would be 15.1 meV per atom with them on their usual meshes. In our tests on small cells of metals, the k-points left errors of up to 4 meV per atom in the mixing energy.", "The structure is the supercell's average, in Cu2GeTe3's symmetry, and the atoms lie up to 0.27 Å from its sites. A learned potential took the relaxation's first steps, and DFT finished it.", "The formation energy is relative to fcc Cu, diamond Ge, trigonal Se and trigonal Te."]}, "run_times": {"this_property": ["r²SCAN+rVV10 single point, 5 runs (6 atoms): from 8 s (192 k-points, light settings) to 68 s (560 k-points) on 4 vCPUs, summing to 2.2 min.", "r²SCAN+rVV10 relaxation (6 atoms, 240 k-points, 5 steps): 16 s on 4 vCPUs (AMD EPYC 9R45).", "r²SCAN+rVV10 single point with band energies, 3 runs (6 atoms, 320 k-points): from 16 s (bands at 19 k-points) to 39 s (bands at 233 k-points) on 4 vCPUs (Intel Xeon), summing to 73 s.", "r²SCAN+rVV10 single point with band energies (6 atoms, 320 k-points, bands at 712 k-points): 4 s on one H100 GPU.", "r²SCAN+rVV10 single point with density of states (6 atoms, 135 k-points, 1,080-point k-mesh for the density of states): 29 s on 4 vCPUs (Intel Xeon 6975P-C).", "r²SCAN+rVV10+SOC single point with density of states (6 atoms, 135 k-points, 1,080-point k-mesh for the density of states): 1.7 min on 4 vCPUs (Intel Xeon 6975P-C).", "r²SCAN+rVV10+SOC single point with band energies (6 atoms, 135 k-points, bands at 11 k-points): 41 s on 4 vCPUs (Intel Xeon 6975P-C).", "The learned potential PET-MAD, first guess at the structure, which DFT may not use (6 atoms): 15 s on 4 vCPUs (AMD EPYC).", "r²SCAN+rVV10 single point, 7 runs (6 atoms): from 11 s (64 k-points, spin-polarised) to 25 s (648 k-points) on 4 vCPUs (AMD EPYC), summing to 98 s.", "r²SCAN+rVV10 single point, 3 runs: from 26 s (6 atoms, 900 k-points) to 7.2 min (90 atoms, 60 k-points) on 16 vCPUs (AMD EPYC), summing to 8.1 min.", "r²SCAN+rVV10 relaxation, 2 runs: 13 s (6 atoms, 320 k-points, 6 steps) and 2.6 min (90 atoms, 2×2×2 k-mesh, 5 steps) on 16 vCPUs (AMD EPYC).", "r²SCAN+rVV10 single point with band energies, 2 runs (6 atoms, 360 k-points): 13 s (bands at 249 k-points) and 26 s (bands at 960 k-points) on 16 vCPUs (AMD EPYC).", "r²SCAN+rVV10 single point with band energies, 3 runs (6 atoms): from 5 s (15 k-points, bands at 4 k-points) to 14 s (360 k-points, bands at 21 k-points) on 4 vCPUs (AMD EPYC), summing to 30 s.", "The learned potential PET-MAD, relaxations of the shaken end members, with the choice of their supercell (90 atoms): 41 s on 4 vCPUs (Intel Xeon).", "HSE06 single point with band energies, 3 runs (6 atoms, bands at 4 k-points): from 15 s (15 k-points) to 36 s (135 k-points) on 16 vCPUs (AMD EPYC), summing to 80 s.", "icet and the learned potential PET-MAD, search for a special quasirandom structure, and its relaxation to start DFT from (90 atoms): 39 s on 4 vCPUs (Intel Xeon).", "r²SCAN+rVV10+SOC single point with band energies (6 atoms, 15 k-points, bands at 4 k-points): 14 s on 4 vCPUs (AMD EPYC).", "Together these used 4.1 vCPU-hours and 4 s of an H100.", "Of these, the runs added for a random alloy's supercell (methods run: r²SCAN+rVV10, a learned potential, HSE06, r²SCAN+rVV10+SOC) used 3.9 vCPU-hours and 4 s of an H100.", "A calculation may also rest on runs that weren't added for it.", "Its runs, timed or not, include those on its pure end members."]}}